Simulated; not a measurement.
{"formula": "K4(H3PO4)(HSO4)2(SO4)", "space_group": "P1", "property": "refractive index and optical absorption", "method": {"name": "r²SCAN by independent particles, moved to HSE06's gap, without excitons, local fields, phonons or spin–orbit coupling", "program": "dft", "known_error": "In our tests on 54 crystals with direct gaps over 1.2 eV, it missed the refractive index measured below the gap by 3% on average, while Abbe numbers were about a quarter too high, and absorption near the edge was often only half the measured."}, "notes": ["The onsets share the error of HSE06's gap. In our tests on 19 crystals other than halides to which it gave over 6 eV, HSE06 missed the measured gap, mostly an edge of absorption, by 0.65 eV on average, and was usually too narrow.", "The remaining notes are on the crystal's structure and ground state.", "The gap in r²SCAN is typically 20 to 30% too narrow, by our tests."], "structure": {"cell": {"a": 7.181, "b": 7.519, "c": 7.595, "alpha": 70.97, "beta": 88.08, "gamma": 86.21}, "sites": [["K", "1a", 0, 0, 0], ["K", "1a", 0.0646, 0.4779, 0.4498], ["K", "1a", 0.3642, 0.5411, 0.8853], ["K", "1a", 0.6977, 0.9163, 0.5622], ["H", "1a", 0.2779, 0.156, 0.2572], ["H", "1a", 0.4003, 0.716, 0.1423], ["H", "1a", 0.5431, 0.2034, 0.7495], ["H", "1a", 0.6539, 0.7961, 0.2648], ["H", "1a", 0.7729, 0.3199, 0.198], ["P", "1a", 0.4907, 0.0093, 0.0323], ["S", "1a", 0.1596, 0.9533, 0.5003], ["S", "1a", 0.5641, 0.4569, 0.4256], ["S", "1a", 0.897, 0.5168, 0.9532], ["O", "1a", 0.0128, 0.587, 0.0682], ["O", "1a", 0.0021, 0.4734, 0.8035], ["O", "1a", 0.0523, -0.0111, 0.6528], ["O", "1a", 0.0474, 0.8799, 0.3847], ["O", "1a", 0.2131, 0.1572, 0.3771], ["O", "1a", 0.3332, 0.8402, 0.5579], ["O", "1a", 0.3659, 0.1635, 0.063], ["O", "1a", 0.376, 0.839, 0.0347], ["O", "1a", 0.422, 0.5221, 0.2771], ["O", "1a", 0.4675, 0.3894, 0.6086], ["O", "1a", 0.594, 0.0786, 0.8397], ["O", "1a", 0.6501, 0.9333, 0.1764], ["O", "1a", 0.6803, 0.6161, 0.4177], ["O", "1a", 0.6872, 0.3016, 0.3997], ["O", "1a", 0.7271, 0.6358, 0.893], ["O", "1a", 0.8342, 0.3157, 0.0782]], "relaxed_in": "r²SCAN", "starting_structure": "a calculated one from the Materials Project"}, "values": {"refractive_index_at_long_wavelengths": 1.51, "electronic_permittivity": 2.27, "refractive_index_at_589_nm": 1.51, "refractive_index_at_589_nm_by_polarisation": {"at 39° from a": 1.5, "at 42° from c": 1.52, "at 55° from b": 1.53}, "birefringence_at_long_wavelengths": 0.027, "birefringence_at_589_nm": 0.028, "abbe_number": 88, "onset_of_direct_absorption_at_1_per_μm_eV": 8.66, "onset_above_band_gap_eV": 1.33, "onset_of_direct_absorption_at_10_per_μm_eV": 9.56, "direct_absorption_at_589_nm_per_μm": 0, "efficiency_of_an_ideal_solar_cell_0.5_μm_thick_by_direct_absorption_percent": 0.0}, "ground_state": {"method": "r²SCAN", "program": "dft", "energy_above_hull_meV_per_atom": 0, "magnetic_order": "none"}, "notes_on_the_results": {"notes": ["Every transition is moved up by 1.16 eV, which makes the least direct gap 7.35 eV, as in HSE06. The band gap in HSE06 is 7.33 eV, and without phonons nothing is absorbed between the two.", "The transition across r²SCAN's least direct gap, at Γ, is forbidden or nearly so: its Kane energy 2|p|²/m is under 0.01 eV. The first transition at that point whose mean Kane energy is 1 eV or more lies 1.81 eV higher.", "Direct absorption that is under 1 per μm, but can still matter in a thick piece, begins at the least direct gap of 7.35 eV.", "Some polarisation reaches 1 per μm at 8.58 eV, and at 8.76 eV all of them do, a spread of 0.18 eV. The first polarisation lies at 43° from a and the last at 37° from a, 78° apart.", "Up to 14 eV, the mean ε₂, smoothed by 0.1 eV, has peaks of 2.6 at 11.2 eV and 2.6 at 12.4 eV."]}, "run_times": {"this_property": ["HSE06 single point with band energies (29 atoms, 3×3×3 k-mesh, bands at 8 k-points): 72 s on 16 vCPUs (Intel Xeon).", "r²SCAN single point with independent-particle optics (29 atoms, 48 k-points, 12-point k-mesh for the optics, 170 bands, k·p interpolation between the k-points): 37 s on 16 vCPUs (Intel Xeon).", "r²SCAN single point with independent-particle optics (29 atoms, 48 k-points, 1 k-point for the optics, 59 empty bands): 36 s on 16 vCPUs (Intel Xeon).", "Together these used 39 vCPU-minutes."]}}